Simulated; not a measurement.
{"formula": "HfRhBi", "space_group": "F-43m", "property": "core-level binding energy in X-ray photoemission", "of": {"line": "Rh 3d5/2"}, "method": {"name": "HSE06 without the valence electrons' spin–orbit coupling, with a core electron taken out of one atom in a supercell of 24 atoms, and the valence electrons relaxed (ΔSCF)", "program": "dft", "known_error": "In our tests without moments, this calculation in HSE06 put 15 measured lines of elements past Ti too low by 0.4 to 2.8 eV, so only differences between one element's crystals should be set against measurements."}, "notes": ["The hole leaves the supercell charged. The DFT code adds 0.14 eV for its periodic images, with the electrons' permittivity of 18.5 that it gives in r²SCAN.", "Counted from the valence band's top, an energy tells as much of that top as of the atom's charge, and a spectrum that is counted from the Fermi level would lie higher.", "If the valence band's top is mainly of the p states of Bi, spin–orbit coupling would raise it, and the energy with it, by tenths of an eV.", "The energies are the calculation's own, with no measured line to set their scale. In the supercell, the DFT code's search for a lower state of the electrons was off. Satellites, vibrations and surfaces are left out.", "The remaining notes are on the crystal's structure and ground state.", "The ground state's two gaps alone don't show whether spin–orbit coupling has inverted the bands.", "Without spin–orbit coupling, the gap in r²SCAN of a compound of Pb, Bi or Po can be far wider than the real one, as it is in PbTe and Bi₂Te₃."], "structure": {"cell": {"a": 6.379}, "sites": [["Hf", "4a", 0, 0, 0], ["Rh", "4c", 0.25, 0.25, 0.25], ["Bi", "4b", 0.5, 0.5, 0.5]], "relaxed_in": "r²SCAN", "starting_structure": "a calculated one, made by putting other elements into a structure from the Materials Project or the Crystallography Open Database and relaxing it with the learned potential PET-OMat"}, "values": {"binding_energy_from_the_valence_band_top_eV": 305.42, "counted_from": "the valence band's top"}, "ground_state": {"method": "r²SCAN", "program": "dft", "energy_above_hull_meV_per_atom": 0, "magnetic_order": "none"}, "notes_on_the_results": {"notes": ["The same calculation in plain r²SCAN gives 307.65 eV. Part of that difference is the core's own, and alike in all of the element's crystals."]}, "run_times": {"this_property": ["HSE06 single point (3 atoms, 128 k-points): 8 s on 16 vCPUs (AMD EPYC).", "r²SCAN DFPT permittivity and Born charges with their ground state (3 atoms, 8×8×8 k-mesh, 12×12×12 k-mesh for the density and further k-points of its own for the field's response): 39 s on 4 vCPUs (AMD EPYC).", "pydefect, image-charge correction: 2 s on 4 vCPUs (AMD EPYC).", "HSE06 ΔSCF core-level binding energy from a ground state and a spin-polarised core-hole run (24 atoms, 16 k-points): 6.4 min on 16 vCPUs (AMD EPYC).", "r²SCAN single point (3 atoms, 128 k-points): 6 s on 4 vCPUs (AMD EPYC).", "r²SCAN ΔSCF core-level binding energy from a ground state and a spin-polarised core-hole run (24 atoms, 16 k-points): 28 s on 16 vCPUs (AMD EPYC).", "Together these used 1.9 vCPU-hours."]}}